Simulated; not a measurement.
{"material": "amorphous SiO₂/largely crystalline HfO₂ with an oxide layer of 50% Cs and 50% Te", "family": "dipole layers between amorphous silica and largely crystalline hafnia", "design": {"dopant": "Te", "codopant": "Cs", "share": 50}, "added_cations_1e14_per_cm2": {"Cs": 3.63, "Te": 3.63}, "method": "Learned potentials made this structure. NEP89 quenched the two films, and PET-MAD relaxed them, and then, with every mass set to 25 u, melted the middle of the stack at 5000 K, held it at 3200 K for 4.5 ps, cooled it to 1400 K in 9 ps and then to 100 K, and relaxed it. r²SCAN at 500 eV (PAW, Γ point, dipole correction) then relaxed it for up to 12 steps, towards 0.12 eV/Å. Atoms tagged 0 stayed where the potentials put them, and those tagged 2 moved as one body. The undoped stacks' and crystalline oxides' values were calculated beforehand in the DFT code, with the same PAW files. A threshold shift is the vacuum step of a blank, which is the same stack with a layer of HfO₂, less this stack's.", "check_against_measurements": "This method missed its check: for six elements, differences between mean shifts were 0.32 V off, where 0.25 was allowed and predicting no change gives 0.44. That supports a large change's direction, and not its size. The other quantities are unchecked. No measured shift was compared for Cs. No measured shift was compared for Te.", "limits": "There is no silicon channel, gate metal or fixed charge, and the layer was put at the interface by hand. The potentials have no explicit long-range electrostatics. PET-MAD's energies favour large dipoles more than r²SCAN's do, so it probably exaggerates differences between layers. The slab's free faces can set its gap. The melt's height is fixed by an assumed volume for each oxide, which the added thickness mostly repeats.", "note": "This is one small glass. Its step scatters from glass to glass by 0.6 to 1.2 V, depending on the layer, so only the mean of many is a prediction. A state's shares are as the DFT code divides it among the atoms, and another division would give other shares.", "zero_of_the_shifts": "The blank only adds HfO₂ to HfO₂, which should shift nothing, yet its vacuum step lies 0.26 ± 0.05 V from that of the stack with no layer, for an unknown cause. So the zero of these shifts is unsure by about that much, and those from the blank were mostly more negative than the measured ones.", "threshold_shift_of_all_cells_V": {"mean": -1.445, "standard_error": 0.093, "cells": 127, "mean_from_the_stack_with_no_layer": -1.183}, "r2SCAN": {"vacuum_step_hafnia_less_silica_eV": -0.34, "slab_gap_eV": 3.094, "highest_filled_state_shares": {"O": 0.94, "Si": 0.0, "Hf": 0.06, "Te": 0.0, "Cs": 0.0}, "lowest_empty_state_shares": {"O": 0.42, "Si": 0.01, "Hf": 0.03, "Te": 0.51, "Cs": 0.03}, "threshold_shift_V": -0.751, "largest_force_left_eV_per_angstrom": 0.116, "dopants": {"Cs": {"effective_coordination_number": 5.54, "oxygen_bond_angstrom": 3.08, "share_of_its_oxygens_on_Si": 0.68, "share_of_its_oxygens_on_Hf": 0.21}, "Te": {"effective_coordination_number": 2.86, "oxygen_bond_angstrom": 1.877, "share_of_its_oxygens_on_Si": 0.25, "share_of_its_oxygens_on_Hf": 0.58}}, "Si_O_Si_bridges": 45, "oxygens_on_one_Si": 6, "O_O_bonds": 0}, "structure_from_the_learned_potentials": {"cell_angstrom": [10.5, 10.5, 31.0], "elements": "O O O Si O O Si Si O O O O O O Si O O Si Si O O O Si O O Si Si Si Si O O O Si Si O O O O O O O O O Si O Si O O O O O O Si Si Si O Si O Si O Si O O Si O Si Si O O O O O O O Hf Hf O O O Hf O O O Hf O Hf Hf O O O O Hf O Hf O O Hf O Hf O Hf O O Hf O Hf O O O O O O Hf O O O O Hf Hf Hf O O O O O Hf O Hf O O O Hf Hf Hf O O Hf O Hf O O O O O O O O O Te Cs O O O Cs O Te Te Cs Te Cs O O", "tags": "010101000100110001111001111100000010100001110011001100111000000011110011212111122111122221111111211112222122122221112211222111121211211221221121111111111111111111", "positions_angstrom": [[1.491, 1.993, 9.079], [2.37, 4.084, 10.605], [9.067, 2.102, 5.574], [1.498, 10.3, 12.869], [9.126, 8.83, 7.731], [4.39, 7.594, 12.872], [10.117, 4.784, 8.455], [3.852, 3.66, 6.742], [1.049, 8.034, 7.798], [5.269, 8.568, 10.112], [8.272, 7.332, 5.731], [5.706, 0.946, 8.3], [7.372, 2.034, 10.145], [0.374, 10.134, 9.191], [5.2, 6.271, 7.357], [8.322, 10.027, 5.536], [3.523, 3.583, 8.303], [0.691, 0.94, 10.051], [2.091, 4.466, 12.179], [0.489, 4.282, 12.458], [7.375, 8.018, 11.415], [2.605, 4.09, 5.83], [10.39, 8.672, 8.734], [8.199, 9.986, 14.678], [9.146, 6.238, 11.987], [8.527, 2.061, 11.321], [6.44, 9.267, 10.913], [9.717, 4.758, 11.611], [1.323, 4.971, 6.205], [8.034, 4.657, 5.927], [4.728, 7.453, 6.351], [4.507, 6.543, 8.804], [7.152, 0.854, 9.052], [3.943, 8.838, 6.647], [2.85, 7.741, 10.577], [4.949, 4.838, 6.653], [10.056, 4.784, 10.032], [9.481, 3.463, 7.751], [6.614, 1.457, 5.855], [8.233, 0.871, 7.833], [0.058, 4.29, 5.465], [7.41, 9.978, 9.824], [1.52, 0.48, 11.377], [3.969, 7.945, 9.461], [1.112, 4.947, 7.833], [1.286, 8.006, 6.185], [9.894, 1.758, 10.514], [3.979, 2.02, 10.31], [4.82, 10.1, 6.22], [6.773, 6.34, 7.618], [8.583, 3.616, 11.853], [9.853, 7.87, 10.057], [9.26, 3.594, 6.134], [5.319, 1.043, 6.71], [2.799, 2.905, 9.576], [1.924, 8.74, 12.798], [9.087, 10.246, 13.421], [9.29, 6.03, 7.816], [9.034, 8.709, 6.107], [0.013, 8.662, 5.457], [8.076, 6.075, 6.734], [2.578, 8.879, 5.797], [1.52, 6.485, 5.708], [8.101, 0.973, 6.21], [5.835, 10.427, 11.873], [2.958, 7.553, 12.236], [9.001, 7.792, 11.455], [2.324, 6.044, 12.462], [3.565, 8.89, 8.226], [4.25, 2.17, 6.314], [2.664, 0.588, 13.715], [8.432, 0.981, 12.502], [6.956, 5.377, 24.836], [7.133, 6.164, 18.07], [4.244, 5.614, 24.936], [1.634, 8.367, 20.578], [2.628, 0.597, 16.322], [6.067, 0.309, 21.253], [4.862, 5.217, 20.143], [4.361, 1.711, 24.976], [8.268, 0.262, 24.978], [2.056, 8.919, 18.705], [7.161, 3.847, 21.588], [9.098, 9.998, 19.068], [7.398, 3.33, 19.141], [7.026, 7.304, 24.15], [1.462, 3.57, 23.367], [5.323, 7.327, 25.369], [0.042, 3.494, 24.956], [10.326, 3.37, 20.675], [8.958, 8.539, 17.554], [0.639, 1.637, 20.499], [9.178, 0.984, 20.467], [2.323, 0.296, 18.216], [8.131, 1.472, 22.651], [8.911, 5.92, 20.247], [9.619, 9.084, 24.771], [2.838, 7.447, 22.106], [4.67, 6.773, 21.376], [2.524, 2.237, 21.513], [7.365, 1.91, 20.602], [8.085, 8.062, 25.543], [8.371, 6.187, 23.005], [9.234, 5.114, 24.53], [5.752, 1.961, 23.543], [3.362, 3.666, 20.133], [2.775, 2.12, 23.894], [4.955, 5.401, 23.121], [0.319, 7.086, 21.758], [2.39, 5.026, 24.373], [3.039, 0.003, 25.135], [8.544, 9.018, 23.061], [6.446, 3.882, 23.388], [6.101, 8.714, 17.531], [3.714, 10.176, 22.836], [1.777, 10.347, 21.198], [10.318, 6.774, 25.016], [4.234, 8.941, 24.606], [5.911, 9.56, 19.411], [3.982, 0.806, 21.163], [4.692, 3.661, 25.45], [5.552, 0.022, 25.096], [8.079, 3.301, 24.434], [3.095, 4.53, 18.162], [0.274, 4.812, 18.421], [8.696, 7.61, 21.392], [4.926, 2.539, 20.62], [9.446, 1.806, 24.313], [1.765, 6.479, 19.61], [0.267, 0.356, 24.923], [4.156, 0.229, 19.217], [7.033, 5.113, 19.882], [6.888, 0.121, 23.47], [0.292, 5.245, 20.674], [2.191, 4.664, 21.497], [2.938, 7.354, 24.832], [1.748, 0.224, 23.402], [4.463, 2.237, 15.068], [1.354, 6.832, 23.624], [5.859, 8.775, 23.203], [0.377, 1.73, 22.782], [0.055, 4.991, 22.936], [0.896, 8.8, 23.739], [2.213, 2.153, 19.123], [7.282, 0.55, 18.829], [2.954, 3.465, 13.097], [0.161, 0.208, 13.693], [9.478, 8.954, 12.443], [4.659, 1.638, 12.12], [5.178, 5.116, 14.352], [5.949, 2.89, 12.306], [7.66, 8.785, 20.075], [4.557, 8.32, 20.205], [6.274, 5.139, 10.601], [10.139, 8.787, 20.278], [1.747, 5.773, 17.832], [7.489, 7.598, 16.911], [5.189, 9.638, 14.787], [2.65, 2.038, 15.011], [8.11, 2.145, 16.406], [6.669, 6.759, 21.309], [0.311, 0.564, 18.596]]}, "structure_after_r2SCAN": {"cell_angstrom": [10.5, 10.5, 31.0], "elements": "O O O Si O O Si Si O O O O O O Si O O Si Si O O O Si O O Si Si Si Si O O O Si Si O O O O O O O O O Si O Si O O O O O O Si Si Si O Si O Si O Si O O Si O Si Si O O O O O O O Hf Hf O O O Hf O O O Hf O Hf Hf O O O O Hf O Hf O O Hf O Hf O Hf O O Hf O Hf O O O O O O Hf O O O O Hf Hf Hf O O O O O Hf O Hf O O O Hf Hf Hf O O Hf O Hf O O O O O O O O O Te Cs O O O Cs O Te Te Cs Te Cs O O", "tags": "010101000100110001111001111100000010100001110011001100111000000011110011212111122111122221111111211112222122122221112211222111121211211221221121111111111111111111", "positions_angstrom": [[1.491, 1.993, 9.079], [2.326, 4.079, 10.572], [9.067, 2.102, 5.574], [1.535, 10.153, 12.829], [9.126, 8.83, 7.731], [4.386, 7.502, 12.787], [10.117, 4.784, 8.455], [3.852, 3.66, 6.742], [1.049, 8.034, 7.798], [5.209, 8.584, 10.162], [8.272, 7.332, 5.731], [5.706, 0.946, 8.3], [7.411, 2.012, 10.156], [0.376, 10.129, 9.202], [5.2, 6.271, 7.357], [8.322, 10.027, 5.536], [3.523, 3.583, 8.303], [0.732, 0.922, 10.071], [2.069, 4.365, 12.164], [0.462, 4.268, 12.46], [7.356, 8.041, 11.424], [2.605, 4.09, 5.83], [10.39, 8.672, 8.734], [8.302, 9.944, 14.682], [9.141, 6.25, 11.977], [8.557, 2.055, 11.336], [6.402, 9.293, 10.93], [9.702, 4.761, 11.603], [1.323, 4.971, 6.205], [8.034, 4.657, 5.927], [4.728, 7.453, 6.351], [4.507, 6.543, 8.804], [7.152, 0.854, 9.052], [3.943, 8.838, 6.647], [2.811, 7.628, 10.533], [4.949, 4.838, 6.653], [10.054, 4.786, 10.029], [9.481, 3.463, 7.751], [6.614, 1.457, 5.855], [8.233, 0.871, 7.833], [0.058, 4.29, 5.465], [7.365, 9.959, 9.803], [1.598, 0.411, 11.369], [3.952, 7.934, 9.461], [1.112, 4.947, 7.833], [1.286, 8.006, 6.185], [9.951, 1.74, 10.58], [3.972, 2.037, 10.326], [4.82, 10.1, 6.22], [6.773, 6.34, 7.618], [8.564, 3.622, 11.834], [9.836, 7.859, 10.039], [9.26, 3.594, 6.134], [5.319, 1.043, 6.71], [2.801, 2.899, 9.57], [1.848, 8.572, 12.718], [9.145, 10.246, 13.41], [9.29, 6.03, 7.816], [9.034, 8.709, 6.107], [0.013, 8.662, 5.457], [8.076, 6.075, 6.734], [2.578, 8.879, 5.797], [1.52, 6.485, 5.708], [8.101, 0.973, 6.21], [5.825, 10.448, 11.898], [2.938, 7.436, 12.187], [8.981, 7.802, 11.432], [2.366, 5.925, 12.488], [3.565, 8.89, 8.226], [4.25, 2.17, 6.314], [2.761, 0.233, 13.764], [8.462, 0.995, 12.537], [7.446, 4.911, 24.939], [7.609, 5.735, 18.194], [4.734, 5.148, 25.039], [2.137, 7.908, 20.709], [3.072, 0.079, 16.39], [6.559, -0.164, 21.352], [5.361, 4.745, 20.244], [4.851, 1.245, 25.078], [8.758, -0.204, 25.081], [2.561, 8.394, 18.793], [7.654, 3.371, 21.692], [9.584, 9.54, 19.146], [7.865, 2.873, 19.244], [7.516, 6.838, 24.253], [1.952, 3.104, 23.47], [5.812, 6.861, 25.472], [0.532, 3.028, 25.058], [10.874, 2.925, 20.686], [9.351, 8.128, 17.586], [1.142, 1.174, 20.587], [9.676, 0.526, 20.538], [2.82, -0.224, 18.338], [8.625, 1.007, 22.743], [9.404, 5.438, 20.381], [10.108, 8.618, 24.874], [3.331, 7.015, 22.246], [5.148, 6.291, 21.486], [3.021, 1.764, 21.599], [7.857, 1.44, 20.7], [8.575, 7.596, 25.646], [8.861, 5.721, 23.108], [9.724, 4.648, 24.633], [6.241, 1.494, 23.646], [3.859, 3.195, 20.227], [3.265, 1.654, 23.997], [5.444, 4.935, 23.224], [0.82, 6.624, 21.844], [2.88, 4.56, 24.476], [3.529, -0.463, 25.238], [9.033, 8.552, 23.164], [6.936, 3.416, 23.491], [6.499, 8.239, 17.612], [4.218, 9.749, 22.948], [2.297, 9.88, 21.28], [10.807, 6.308, 25.119], [4.724, 8.475, 24.708], [6.402, 9.071, 19.528], [4.484, 0.34, 21.26], [5.181, 3.195, 25.553], [6.042, -0.444, 25.199], [8.569, 2.835, 24.537], [3.585, 4.074, 18.242], [0.825, 4.625, 18.524], [9.196, 7.147, 21.488], [5.42, 2.067, 20.69], [9.936, 1.34, 24.416], [2.483, 6.005, 19.821], [0.756, -0.11, 25.026], [4.652, -0.257, 19.304], [7.528, 4.644, 20.014], [7.378, -0.345, 23.573], [0.816, 4.8, 20.752], [2.698, 4.189, 21.618], [3.427, 6.888, 24.934], [2.238, -0.242, 23.505], [4.551, 1.933, 14.994], [1.844, 6.365, 23.727], [6.349, 8.309, 23.305], [0.867, 1.266, 22.868], [0.544, 4.519, 23.025], [1.386, 8.334, 23.842], [2.742, 1.657, 19.203], [7.745, 0.079, 18.932], [2.912, 3.31, 13.028], [0.236, 0.158, 13.652], [9.487, 8.975, 12.39], [4.568, 1.672, 12.166], [4.891, 4.956, 14.509], [5.856, 2.912, 12.34], [8.163, 8.314, 20.15], [5.041, 7.859, 20.337], [6.149, 5.272, 10.822], [10.64, 8.307, 20.338], [2.381, 5.473, 18.007], [7.895, 7.138, 17.004], [5.479, 9.245, 14.737], [2.79, 1.519, 15.192], [7.549, 1.787, 16.517], [7.15, 6.312, 21.42], [0.84, 0.05, 18.714]]}, "run_times": ["melt and quench of 2 cells with the learned potential PET-MAD, 64 runs (162 atoms): 2,031 to 5,428 s each on 4 vCPUs (AMD EPYC, Intel Xeon).", "r²SCAN relaxation, 127 runs (162 atoms): 138 to 1,164 s each on 16 vCPUs (AMD EPYC, Intel Xeon).", "HSE06 single point, 4 runs (162 atoms): 661 to 1,314 s each on 16 vCPUs (AMD EPYC, Intel Xeon)."]}